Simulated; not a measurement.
{"formula": "KNaYF5", "space_group": "C2/c", "property": "spin–orbit splittings at the band edges", "method": {"name": "r²SCAN with spin–orbit coupling", "program": "dft", "known_error": "In our tests on 11 semiconductors with no atom heavier than tellurium, r²SCAN's split-off energies were typically 5% under the measured ones (in Carrier and Wei, arXiv:cond-mat/0403409), while its gaps are usually too narrow, and its spin splittings have had only one test against measurement (Sakano et al., arXiv:1205.3005)."}, "notes": ["The bands, and so the gap, were made self-consistent with spin–orbit coupling, with no atom moved.", "The crystal has an inversion, which with time reversal keeps every level twofold, so no band's spins are split.", "The remaining notes are on the crystal's structure and ground state.", "The gap of a halide in r²SCAN is typically 25 to 35% too narrow, by our tests."], "structure": {"cell": {"a": 7.282, "b": 10.54, "c": 8.207, "beta": 110.82}, "sites": [["K", "4e", 0, 0.3398, 0.25], ["Na", "4e", 0, 0.6809, 0.25], ["Y", "4a", 0, 0, 0], ["F", "4e", 0, 0.0767, 0.25], ["F", "8f", 0.1067, 0.185, 0.6052], ["F", "8f", 0.1955, 0.4493, 0.9331]], "relaxed_in": "r²SCAN", "starting_structure": "a calculated one from the Alexandria database"}, "values": {"r²SCAN_gap_without_the_coupling_eV": 7.13, "r²SCAN_gap_with_the_coupling_eV": 7.13, "valence_top_at": "Γ", "conduction_bottom_at": "Γ", "valence_spin_splitting_meV": 0, "valence_spin_splitting_coefficient_α_eV_Å": 0, "conduction_spin_splitting_meV": 0, "conduction_spin_splitting_coefficient_α_eV_Å": 0}, "ground_state": {"method": "r²SCAN", "program": "dft", "energy_above_hull_meV_per_atom": 92, "magnetic_order": "none"}, "notes_on_the_results": {"notes": ["Without the coupling, neither edge is a threefold level that lies clear of the other bands, so no split-off energy is given."]}, "run_times": {"this_property": ["r²SCAN+SOC single point with band energies (16 atoms, 30 k-points, with a search for the band edges over many further k-points): 19 s on 16 vCPUs (Intel Xeon)."]}}